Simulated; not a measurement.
{"formula": "AgTcO4", "space_group": "I4_1/a", "property": "surface energy and band edges", "of": {"face": "(1 0 1)", "termination": "Ag, with O at 0.15 Å beneath it as cut"}, "method": {"name": "r²SCAN on a slab, with HSE06 for the band edges that are marked so", "program": "dft", "known_error": "In our tests on ten faces, ionisation energies were on average 0.4 eV off in HSE06 and 0.8 in r²SCAN, and up to 1.1 and 1.7 too low (MgO), and seven faces' affinities 0.3 and 0.4 eV off on average, and up to 0.9 and 1.2; the surface energy is untested."}, "notes": ["The cut breaks 17.8 Ag–O (2.50 to 2.58 Å) bonds per nm², for the two new faces together.", "The slab is bare and stoichiometric. A learned potential (PET-OMat) chose its cut and starting positions, from which r²SCAN relaxed it, with its middle held. A reconstruction may have been missed.", "The remaining notes are on the crystal's structure and ground state.", "r²SCAN puts Cu's and Ag's filled d levels too high, so such a compound's gap is typically 0.8 to 1.5 eV too narrow, and can close."], "values": {"surface_energy_J_per_m2": 0.27, "ionisation_energy_eV": 6.73, "electron_affinity_eV": 5.0, "ionisation_energy_hse06_eV": 7.54, "electron_affinity_hse06_eV": 4.8, "gap_at_face_eV": 1.73, "tensile_surface_stress_averaged_over_directions_N_per_m": 0.2, "outer_atoms_move_out_from_slab_middle_A": {"Ag": -0.34}}, "structure": {"origin_choice": 2, "cell": {"a": 5.292, "c": 11.596}, "sites": [["Ag", "4a", 0, 0.25, 0.125], ["Tc", "4b", 0, 0.25, 0.625], ["O", "16f", 0.1358, 0.0168, 0.7085]], "relaxed_in": "r²SCAN", "starting_structure": "a measured one from the Crystallography Open Database", "slab": {"atoms": 60, "thickness_A": 24.1, "surface_cell": {"a": 5.29, "b": 6.9, "gamma": 112.5}}}, "ground_state": {"method": "r²SCAN", "program": "dft", "energy_above_hull_meV_per_atom": 0, "magnetic_order": "none"}, "run_times": {"this_property": ["The learned potential PET-OMat, first guess at the structure, which DFT may not use (12 atoms): 10 s on 4 vCPUs (AMD EPYC).", "The learned potential PET-OMat, screening and relaxations of candidate slabs, 3 runs (at most 128 atoms): from 2.8 min (1 face) to 13 min (13 faces) on 16 vCPUs (AMD EPYC), summing to 19 min.", "r²SCAN relaxation in a fixed cell, 6 runs (cell with vacuum): from 24 s (36 atoms, 12 k-points, 5 steps) to 85 s (108 atoms, 6 k-points, 6 steps) on 16 vCPUs, summing to 5.4 min.", "r²SCAN single point, 6 runs (cell with vacuum): from 14 s (48 atoms, 4 k-points) to 47 s (108 atoms, 6 k-points) on 16 vCPUs (AMD EPYC), summing to 2.8 min.", "r²SCAN single point, 6 runs: from 6 s (12 atoms, 60 k-points) to 25 s (36 atoms, 6 k-points, cell with vacuum) on 4 vCPUs, summing to 96 s.", "r²SCAN single point with band energies, 3 runs (cell with vacuum): from 51 s (72 atoms, 9 k-points, bands at 20 k-points) to 1.8 min (108 atoms, 6 k-points, bands at 17 k-points) on 16 vCPUs (AMD EPYC), summing to 3.5 min.", "r²SCAN single point with band energies, 2 runs (12 atoms, bands at 1 k-point): 6 s (75 k-points) and 6 s (4×4×4 k-mesh) on 4 vCPUs (AMD EPYC).", "HSE06 single point with band energies (12 atoms, 75 k-points, bands at 2 k-points): 25 s on 16 vCPUs (Intel Xeon).", "HSE06 single point, 3 runs (cell with vacuum): from 48 s (36 atoms, 6 k-points) to 2.6 min (72 atoms, 4 k-points) on 16 vCPUs (AMD EPYC), summing to 4.3 min.", "Together these used 9.6 vCPU-hours.", "These runs were for 3 cuts of its faces together."]}}